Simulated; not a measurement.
{"formula": "LiMgInO3", "space_group": "Imm2", "property": "band gap", "method": {"name": "HSE06, without phonons or spin–orbit coupling, but for the values that name the coupling", "program": "dft", "known_error": "In our tests on crystals other than halides to which it gave 4 to 6 eV, HSE06 missed 14 measured band gaps by 0.4 eV on average, nearly always too narrow, and 28 edges of absorption by as much, either way."}, "notes": ["Coordinates of k are in the reciprocal axes of the conventional cell."], "structure": {"cell": {"a": 3.099, "b": 4.265, "c": 9.291}, "sites": [["Li", "2a", 0, 0, 0], ["Mg", "2a", 0, 0, 0.3484], ["In", "2a", 0, 0, 0.6731], ["O", "2b", 0, 0.5, 0.0069], ["O", "2b", 0, 0.5, 0.3398], ["O", "2b", 0, 0.5, 0.6937]], "relaxed_in": "r²SCAN", "starting_structure": "a calculated one, made by putting other elements into a structure from the Materials Project or the Crystallography Open Database and relaxing it with the learned potential PET-OMat"}, "values": {"band_gap_eV": 4.2, "gap_type": "indirect", "valence_top_at": "zone-boundary point k = (0, 0, 1)", "conduction_bottom_at": "Γ", "least_direct_gap_eV": 4.52, "least_direct_gap_at": "Γ", "band_gap_with_spin_orbit_eV": 4.21}, "ground_state": {"method": "r²SCAN", "program": "dft", "energy_above_hull_meV_per_atom": 14, "band_gap_eV": 3.3, "magnetic_order": "none"}, "notes_on_the_results": {"notes": ["The gap with spin–orbit coupling is HSE06's, plus the 0.01 eV that the coupling adds to the gap in r²SCAN on this structure."]}, "run_times": {"this_property": ["HSE06 single point with band energies (6 atoms, 72 k-points, bands at 3 k-points): 7 s on 16 vCPUs (Intel Xeon 6975P-C).", "r²SCAN+SOC single point with band energies (6 atoms, 144 k-points, with a search for the band edges over many further k-points): 12 s on 16 vCPUs (Intel Xeon).", "Together these used 5.1 vCPU-minutes.", "Of these, the runs added for a study of the band edges with spin–orbit coupling (methods run: r²SCAN+SOC) used 3.2 vCPU-minutes.", "A calculation may also rest on runs that weren't added for it."]}}